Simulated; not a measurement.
{"formula": "Ge3Se4", "space_group": "C2/m", "property": "band gap", "method": {"name": "HSE06, without phonons or spin–orbit coupling", "program": "dft", "known_error": "In our tests HSE06 closed several narrow gaps, of up to 0.3 eV, and an optical one of 0.75 eV. A zero can also be false where the real crystal has a lower symmetry."}, "notes": ["The calculation keeps the crystal's symmetry, so it could miss a gap that needs orbitals or charges to order, or atoms to pair."], "structure": {"cell": {"a": 14.49, "b": 3.759, "c": 6.601, "beta": 116.31}, "sites": [["Ge", "2a", 0, 0, 0], ["Ge", "4i", 0.261, 0, 0.2813], ["Se", "4i", 0.126, 0, 0.4556], ["Se", "4i", 0.3742, 0, 0.0332]], "relaxed_in": "r²SCAN", "starting_structure": "a calculated one from the Alexandria database"}, "values": {"band_gap_eV": 0.0}, "ground_state": {"method": "r²SCAN", "program": "dft", "energy_above_hull_meV_per_atom": 133, "band_gap_eV": 0.0, "magnetic_order": "none"}, "run_times": {"this_property": ["HSE06 single point with band energies (7 atoms, 108 k-points, bands at 11 k-points): 2.9 min on 16 vCPUs (AMD EPYC)."]}}